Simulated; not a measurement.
{"formula": "Fe8Co", "space_group": "I4/mmm", "property": "Bader charges", "method": {"name": "r²SCAN, with Bader's analysis of the density", "program": "our DFT code", "known_error": "In our tests on over 100 crystals, our DFT code's and VASP's mean charges of an element differed by 0.01 e in the median, and by about 0.3 e at most, in perchlorates, where our DFT code's match a calculation with all the electrons."}, "notes": ["Sites are numbered by element in the order of the structure's list, and are given only where an element's atoms differ by 0.05 e or more.", "A Bader charge is not an oxidation state: in a salt it's usually smaller, and in an alloy it also counts how the atoms share the space.", "Our own script averages the atoms' charges, and gives any maximum of the density on a bond between two like atoms of a non-metal or metalloid to those atoms.", "Electrons between the atoms, as in an electride, count as an atom's unless the density has a maximum there.", "The remaining notes are on the crystal's structure and ground state.", "r²SCAN puts the magnetic metals Cr, Fe and Co too low in energy beside many of their compounds, so one that has been made can seem unstable, most of all where that element is among its competing phases.", "r²SCAN can give a metal moments that are too large, or that the real one lacks, and can choose the wrong order."], "values": {"mean_charges_e": {"Fe": 0.03, "Co": -0.27}, "charges_of_unlike_sites_e": {"Fe1": 0.07, "Fe2": 0.0}, "mean_basin_volumes_Å3": {"Fe": 11.6, "Co": 12.0}}, "structure": {"cell": {"a": 8.588, "c": 2.843}, "sites": [["Fe", "8h", 0.3355, 0.3355, 0], ["Fe", "8i", 0.3344, 0, 0], ["Co", "2a", 0, 0, 0]], "relaxed_in": "r²SCAN", "starting_structure": "a calculated one from the Alexandria database"}, "ground_state": {"method": "r²SCAN", "program": "our DFT code", "energy_above_hull_meV_per_atom": 2, "magnetic_order": "ferromagnetic"}, "run_times": {"this_property": ["Our DFT code, r²SCAN single point with Bader charges (9 atoms, 768 k-points, spin-polarised): 91 s on 4 vCPUs (AMD EPYC)."]}}